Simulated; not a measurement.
{"formula": "V2PtC", "space_group": "P6_3/mmc", "property": "Bader charges", "method": {"name": "r²SCAN, with Bader's analysis of the density", "program": "our DFT code", "known_error": "In our tests on over 100 crystals, our DFT code's and VASP's mean charges of an element differed by 0.01 e in the median, and by about 0.3 e at most, in perchlorates, where our DFT code's match a calculation with all the electrons."}, "notes": ["A Bader charge is not an oxidation state: in a salt it's usually smaller, and in an alloy it also counts how the atoms share the space.", "Our own script averages the atoms' charges, and gives any maximum of the density on a bond between two like atoms of a non-metal or metalloid to those atoms.", "Electrons between the atoms, as in an electride, count as an atom's unless the density has a maximum there.", "The values leave out spin–orbit coupling."], "values": {"mean_charges_e": {"V": 1.38, "Pt": -0.98, "C": -1.78}, "mean_basin_volumes_Å3": {"V": 8.6, "Pt": 19.5, "C": 10.2}}, "structure": {"cell": {"a": 2.881, "c": 13.033}, "sites": [["V", "4f", "1/3", "2/3", 0.5849], ["Pt", "2c", "1/3", "2/3", 0.25], ["C", "2a", 0, 0, 0]], "relaxed_in": "r²SCAN", "starting_structure": "a calculated one, made by putting other elements into a structure from the Materials Project or the Crystallography Open Database and relaxing it with the learned potential PET-OMat"}, "ground_state": {"method": "r²SCAN", "program": "our DFT code", "energy_above_hull_meV_per_atom": 21, "magnetic_order": "none"}, "run_times": {"this_property": ["Our DFT code, r²SCAN single point with Bader charges (8 atoms, 1,156 k-points): 19 s on 4 vCPUs (AMD EPYC)."]}}